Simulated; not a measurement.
{"subject": "anatase TiO₂ with H on 3.12% of the O sites (1.8×10²¹ cm⁻³)", "series": ["Dopants on 3.12% of the O sites of anatase TiO₂ (1.8×10²¹ cm⁻³)", "H on O in anatase TiO₂"], "host": {"name": "anatase TiO₂", "space_group": "I4_1/amd", "conventional_vectors_ang": {"a": [3.778, 0.0, 0.0], "b": [0.0, 3.778, 0.0], "c": [0.0, 0.0, 9.58]}, "about": "Its lattice was relaxed beforehand in our DFT code, with r²SCAN.", "conduction_edge_at": "Γ", "valence_edge_at": "0.86 of the way from Γ to X"}, "cell": {"about": "One neutral dopant in a periodic cell with the undoped lattice, so the dopants form an ordered array, all of them substitutional, with no pairs, clusters or compensating defects. It doesn't show whether so much can be dissolved, or how much of it would be active in a real sample. In particular, one neutral dopant can't form a negative DX centre by taking another's electron.", "formula": "Ti16O31H", "nearest_dopants_apart_ang": 7.6, "vectors_ang": [[-7.555, 0.0, 0.0], [0.0, -7.555, 0.0], [-3.778, -3.778, 9.58]]}, "structure": {"method": "r²SCAN in VASP 6.6.1 (our patched build), on a k-mesh of 4×4×4, shifted off Γ, with our own optimiser. PBEsol first relaxed 6 starts with no symmetry in a cell of 96 atoms: the dopant on its site, with its neighbours moved out or in, with a bond broken in either of two ways, and shaken. r²SCAN then relaxed the lowest few there, each with the symmetry that it nearly had, and the best once more with no symmetry and a bond stretched. The lowest, and up to three others that might be lower at this concentration, were then relaxed in this cell. A form with less symmetry is taken only if it's lower by about 0.03 eV. In r²SCAN, a dopant whose valence differs from the replaced atom's began with a moment, and unless one is given lost it, or was lower without it. A hybrid's own relaxation, which wasn't run, might trap a carrier that this leaves free.", "site": "O site, beside 3 Ti", "point_group": "mm2", "keeps_the_site's_symmetry": true, "dopant's_move_ang": 0.01, "bonds_ang": ["Ti 1.986", "Ti 1.986", "Ti 2.098"], "the_replaced_atom's_bonds_ang": ["Ti 1.932", "Ti 1.932", "Ti 1.988"], "atoms_near_the_dopant_ang": ["H 0.000 0.000 0.000", "Ti 0.000 1.940 0.425", "Ti 0.000 -1.940 0.425", "Ti 0.000 0.000 -2.098", "O 0.000 1.836 -1.521", "O 0.000 -1.836 -1.521", "O 1.874 1.817 0.791", "O 1.874 -1.817 0.791", "O -1.874 1.817 0.791", "O -1.874 -1.817 0.791", "O 0.000 1.846 2.388", "O 0.000 -1.846 2.388", "O 1.892 0.000 -2.411", "O -1.892 0.000 -2.411", "O 1.917 0.000 3.214", "O -1.918 0.000 3.214"]}, "lattice_strain": {"method": "r²SCAN in VASP 6.6.1 (our patched build): the doped cell's stress, less the undoped cell's and corrected for the plane waves' cutoff and the forces left on its atoms, over the host's stiffness. This is the strain that would free the cell, to first order, averaged over the dopant's orientations. It includes the free carriers' own effect. The bands below are at the undoped lattice, and the gap's further change is the undoped host's under this strain, in r²SCAN.", "known_error": "Against measured lattices, for 17 dopants in Si, Ge, diamond, GaAs, GaSb and two oxides, the median error in the strain over the dopants' density was 0.25 Å³, or 9%, with every sign right, which passed our check. In those oxides, Nb's in SrTiO₃ was 1% too large, and Sn's in In₂O₃ 37% too small. It has no layered host.", "mean_linear_strain_percent": -0.027, "by_axis_percent": {"across c": 0.2, "along c": -0.479}, "linear_strain_over_the_dopants'_density_ang3": -0.15, "gap's_further_change_eV": -0.026}, "bands": {"method": "Each method is a self-consistent run in VASP 6.6.1 (our patched build) on the structure above, with a Gaussian smearing of 0.08 eV and no spin–orbit coupling. Our own script unfolds its orbitals by projecting them on the host's Bloch states. A doped cell's band edge is where most of the weight of the host's edge state has gone, so the dopant's own states may lie in the gap beyond it. Where the dopant splits degenerate states, an edge or valley is the mean of those that fold onto one k-point of the cell. Changes are from the same cell with no dopant, and an edge's own shift is against the mean potential at the cores of the host's atoms beyond the dopant's neighbours. A share on an atom is that of the weight within all the atoms' spheres. Carriers count as free where over half of their orbital (or 35%, if that gives a whole number of them) lies on the host's few states nearest the edge, or nearly all on its nearest dozen, and the edge itself holds some. Two filled orbitals that share one such state evenly count as one. The plane waves reach 430 eV, with the PAW files H_GW, O_GW and Ti_sv. The undoped host's Fermi surface for that many carriers comes from fine k-meshes of its primitive cell, in the same method, at 0 K, and gives the rigid bands' values. The unfolded band's shift and slope at 4 pairs of k-points then give the values with the dopant, and those with the same carriers in a uniform background in its place. Those points lie away from the array's Bragg planes, on HSE06's surface for the nearest of 0.5, 1, 2 or 3 carriers in the cell. An ordered array also slows an orbital just by mixing in the host's states that it folds nearby, as a random alloy wouldn't. So the slope is divided by that which the same mixture of up to 14 of the nearest would have in the rigid bands. The Fermi level and the edges keep the array's repulsion between those states, except among nearly level ones, whose mean is taken. The optical mass is ne²/ε₀ωp², with ωp unscreened, so a measured plasma edge lies lower by about √ε∞. It has no enhancement by phonons. None of these functionals has the carriers' dynamical screening, which narrows a real doped crystal's gap, and only the hybrid has part of their exchange. The array folds host states near the conduction edge onto each other, and the dopant's self-consistent potential mixes them. The scattering potential is the root-mean-square matrix element between those that first become nearly level, about 0.12 eV from the edge and 0.66 Å⁻¹ apart, times the cell's volume. Where a second band is nearly level at the same wavevector, the mean includes the element with it too, which may be zero by symmetry. In the Born approximation the rate of scattering between them goes as its square. It isn't a mobility, and says nothing of scattering between other states. It's left out where the dopant mixes them strongly with further levels.", "known_error": "The masses missed our check against measured plasma energies: for 10 pairs of host and dopant, HSE06's median error was 32%, and the meta-GGAs' 19 to 34%. In HSE06, Mo in In₂O₃ got no mass, and counts as a miss. P in Ge was within 1%, Sn in In₂O₃ about 10% too light, C in GaAs 45% too heavy, and Nb in SrTiO₃ 65% too light. Two labs' masses for Al in ZnO themselves differ by a factor of 1.8. The rise of the absorption edge, or of the Fermi level over the valence edge, missed our check: for 10 donors in oxides and GaN, HSE06's was always above the measured one, by a median of 0.24 eV, or 82%, and the meta-GGAs' by 0.23 to 0.29 eV. It had the right order in 39 of the 41 pairs of one lab's samples that differ by over 0.05 eV. The gap's narrowing by carriers missed our check: for Si in β-Ga₂O₃ and Zn in GaAs, HSE06 gave only about 12% of that inferred from measurements, and the meta-GGAs about 5%. In our tests on F in ZnO and Al in Si, a cutoff of 620 eV with finer grids moved the meta-GGAs' change of gap, Fermi level and mass by at most 1%. For Al in 54 atoms of Si, a finer k-mesh moved HSE06's by 3%, 1% and under 1%. The array's shape matters. For 147 dopants in two shapes of cell, scaled to one concentration, r²SCAN's change of gap differed by a median of 0.012 eV (28% of it), and for one in ten by over 0.04 eV, or more than its own size. Between two shapes of cell, for 120 donors and acceptors in r²SCAN, the dopant's effect on the Fermi level differed by a median of 0.006 eV (2% of its depth), and for one in ten by over 0.04 eV (9%). Its effect on the mass differed by under 4% of the mass for nine in ten.", "HSE06, a screened hybrid": {"k_mesh": "3×3×3, through Γ", "spin": "It was run without spin.", "outcome": "Each dopant gives 1 free electron to the host's conduction band, or 1.8×10²¹ cm⁻³.", "undoped_gap_eV": 3.605, "gap_change_eV": 0.027, "conduction_edge": {"shift_eV": -0.075, "weight_kept_percent": 98, "on_the_dopant_percent": 0.0}, "valence_edge": {"shift_eV": -0.101, "weight_kept_percent": 89, "on_the_dopant_percent": 0.1, "split_between": [{"shift_eV": -0.145, "weight_percent": 7}, {"shift_eV": -0.088, "weight_percent": 78}]}, "free_electrons": {"with_the_dopant": {"fermi_level_above_the_conduction_edge_eV": 0.511, "fermi_level_above_the_valence_edge_eV": 4.142, "optical_mass_in_electron_masses": 1.07, "unscreened_plasma_energy_eV": 1.53}, "undoped_in_a_uniform_background": {"gap_change_eV": -0.06, "fermi_level_above_the_conduction_edge_eV": 0.54, "optical_mass_in_electron_masses": 0.95, "unscreened_plasma_energy_eV": 1.63}, "undoped_with_rigid_bands": {"fermi_level_above_the_conduction_edge_eV": 0.495, "optical_mass_in_electron_masses": 1.01, "optical_mass_by_axis": {"across c": 0.697, "along c": 10.6}, "unscreened_plasma_energy_eV": 1.58, "states_at_the_fermi_level_per_eV_cm3": 7.6e+21}}, "band_at_the_fermi_surface": {"slope_over_the_undoped_band's": 0.94, "at_each_pair_of_k_points": [1.02, 1.0, 0.94, 0.88], "with_only_the_seven_nearest_put_down_to_the_array": 0.94, "with_the_array's_own_slowing": 0.94, "weight_kept_percent": 95, "on_the_dopant_percent": 0.0, "on_the_replaced_atom_when_undoped_percent": 0.1}, "scattering_potential_for_electrons_eV_ang3": 10.0, "notes": ["The dopant's effect on the Fermi level's depth is uncertain. Against the uniform background it's -0.03 eV by the sampled k-points, but -0.08 eV by the two cells' own k-meshes, of a depth of 0.51 eV."]}, "r²SCAN, a meta-GGA": {"k_mesh": "6×6×6, shifted off Γ", "spin": "It was run without spin.", "outcome": "Each dopant gives 1 free electron to the host's conduction band, or 1.8×10²¹ cm⁻³.", "undoped_gap_eV": 2.548, "gap_change_eV": 0.168, "conduction_edge": {"shift_eV": 0.07, "weight_kept_percent": 98, "on_the_dopant_percent": 0.0}, "valence_edge": {"shift_eV": -0.097, "weight_kept_percent": 89, "on_the_dopant_percent": 0.1, "split_between": [{"shift_eV": -0.138, "weight_percent": 7}, {"shift_eV": -0.081, "weight_percent": 76}]}, "free_electrons": {"with_the_dopant": {"fermi_level_above_the_conduction_edge_eV": 0.419, "fermi_level_above_the_valence_edge_eV": 3.135, "optical_mass_in_electron_masses": 1.28, "unscreened_plasma_energy_eV": 1.4}, "undoped_in_a_uniform_background": {"gap_change_eV": 0.085, "fermi_level_above_the_conduction_edge_eV": 0.45, "optical_mass_in_electron_masses": 1.11, "unscreened_plasma_energy_eV": 1.51}, "undoped_with_rigid_bands": {"fermi_level_above_the_conduction_edge_eV": 0.449, "optical_mass_in_electron_masses": 1.11, "optical_mass_by_axis": {"across c": 0.758, "along c": 13.5}, "unscreened_plasma_energy_eV": 1.51, "states_at_the_fermi_level_per_eV_cm3": 8.6e+21}, "rigid_bands'_change_with_spin_orbit_coupling": {"fermi_level's_depth_eV": 0.0, "optical_mass_percent": 0}}, "band_at_the_fermi_surface": {"slope_over_the_undoped_band's": 0.86, "at_each_pair_of_k_points": [0.89, 0.93, 0.87, 0.8], "with_only_the_seven_nearest_put_down_to_the_array": 0.86, "with_the_array's_own_slowing": 0.85, "weight_kept_percent": 94, "on_the_dopant_percent": 0.0, "on_the_replaced_atom_when_undoped_percent": 0.1}, "scattering_potential_for_electrons_eV_ang3": 10.0, "notes": ["The dopant's effect on the Fermi level's depth is uncertain. Against the uniform background it's -0.03 eV by the sampled k-points, but -0.06 eV by the two cells' own k-meshes, of a depth of 0.42 eV."]}, "TASK, a meta-GGA made for band gaps": {"k_mesh": "6×6×6, shifted off Γ", "spin": "It was run without spin.", "outcome": "Each dopant gives 1 free electron to the host's conduction band, or 1.8×10²¹ cm⁻³.", "undoped_gap_eV": 2.994, "gap_change_eV": 0.189, "conduction_edge": {"shift_eV": 0.085, "weight_kept_percent": 98, "on_the_dopant_percent": 0.0}, "valence_edge": {"shift_eV": -0.104, "weight_kept_percent": 89, "on_the_dopant_percent": 0.1}, "free_electrons": {"with_the_dopant": {"fermi_level_above_the_conduction_edge_eV": 0.405, "fermi_level_above_the_valence_edge_eV": 3.589, "optical_mass_in_electron_masses": 1.29, "unscreened_plasma_energy_eV": 1.4}, "undoped_in_a_uniform_background": {"gap_change_eV": 0.104, "fermi_level_above_the_conduction_edge_eV": 0.435, "optical_mass_in_electron_masses": 1.12, "unscreened_plasma_energy_eV": 1.5}, "undoped_with_rigid_bands": {"fermi_level_above_the_conduction_edge_eV": 0.431, "optical_mass_in_electron_masses": 1.13, "optical_mass_by_axis": {"across c": 0.773, "along c": 13.2}, "unscreened_plasma_energy_eV": 1.5, "states_at_the_fermi_level_per_eV_cm3": 8.7e+21}}, "band_at_the_fermi_surface": {"slope_over_the_undoped_band's": 0.87, "at_each_pair_of_k_points": [0.89, 0.92, 0.88, 0.82], "with_only_the_seven_nearest_put_down_to_the_array": 0.87, "with_the_array's_own_slowing": 0.86, "weight_kept_percent": 94, "on_the_dopant_percent": 0.0, "on_the_replaced_atom_when_undoped_percent": 0.1}, "scattering_potential_for_electrons_eV_ang3": 10.0, "notes": ["The dopant's effect on the Fermi level's depth is uncertain, as another method's note shows."]}, "LAK, a meta-GGA made for gaps and bonding": {"k_mesh": "6×6×6, shifted off Γ", "spin": "It was run without spin.", "outcome": "Each dopant gives 1 free electron to the host's conduction band, or 1.8×10²¹ cm⁻³.", "undoped_gap_eV": 2.74, "gap_change_eV": 0.163, "conduction_edge": {"shift_eV": 0.065, "weight_kept_percent": 98, "on_the_dopant_percent": 0.0}, "valence_edge": {"shift_eV": -0.098, "weight_kept_percent": 89, "on_the_dopant_percent": 0.1, "split_between": [{"shift_eV": -0.138, "weight_percent": 8}, {"shift_eV": -0.081, "weight_percent": 76}]}, "free_electrons": {"with_the_dopant": {"fermi_level_above_the_conduction_edge_eV": 0.407, "fermi_level_above_the_valence_edge_eV": 3.311, "optical_mass_in_electron_masses": 1.33, "unscreened_plasma_energy_eV": 1.38}, "undoped_in_a_uniform_background": {"gap_change_eV": 0.086, "fermi_level_above_the_conduction_edge_eV": 0.438, "optical_mass_in_electron_masses": 1.14, "unscreened_plasma_energy_eV": 1.49}, "undoped_with_rigid_bands": {"fermi_level_above_the_conduction_edge_eV": 0.437, "optical_mass_in_electron_masses": 1.14, "optical_mass_by_axis": {"across c": 0.781, "along c": 13.4}, "unscreened_plasma_energy_eV": 1.49, "states_at_the_fermi_level_per_eV_cm3": 8.8e+21}}, "band_at_the_fermi_surface": {"slope_over_the_undoped_band's": 0.86, "at_each_pair_of_k_points": [0.88, 0.93, 0.86, 0.79], "with_only_the_seven_nearest_put_down_to_the_array": 0.85, "with_the_array's_own_slowing": 0.84, "weight_kept_percent": 93, "on_the_dopant_percent": 0.0, "on_the_replaced_atom_when_undoped_percent": 0.1}, "scattering_potential_for_electrons_eV_ang3": 9.0, "notes": ["The dopant's effect on the Fermi level's depth is uncertain. Against the uniform background it's -0.03 eV by the sampled k-points, but -0.07 eV by the two cells' own k-meshes, of a depth of 0.41 eV."]}, "agreement": "The methods agree on the number of free carriers. At the undoped lattice the gap widens in HSE06, r²SCAN, TASK and LAK. Against the rigid bands', the optical mass changes by no more than 8% in HSE06, and rises in r²SCAN, TASK and LAK. That difference may be due to the correction for the array, rather than to the functionals."}, "run_times": ["PBEsol relaxation of a doped cell in VASP, 6 runs (96 atoms): 1,292 to 2,614 s each on 8 vCPUs (AMD EPYC, Intel Xeon).", "r²SCAN relaxation of a doped cell in VASP, 3 runs (48 to 96 atoms): 1,259 to 7,379 s each on 32 vCPUs (AMD EPYC, Intel Xeon).", "r²SCAN bands of the doped cell in VASP (48 atoms): 1,059 s on 32 vCPUs (AMD EPYC).", "r²SCAN stress of the doped cell in VASP (48 atoms): 1,369 s on 32 vCPUs (AMD EPYC).", "r²SCAN stress of the undoped cell in VASP (48 atoms): 1,347 s on 16 vCPUs (AMD EPYC).", "r²SCAN bands of the undoped cell in VASP (48 atoms): 564 s on 32 vCPUs (AMD EPYC).", "r²SCAN bands of the undoped cell with carriers in a uniform background in VASP (48 atoms): 465 s on 32 vCPUs (AMD EPYC).", "TASK bands of the doped cell in VASP (48 atoms): 1,601 s on 32 vCPUs (Intel Xeon).", "TASK bands of the undoped cell in VASP (48 atoms): 972 s on 32 vCPUs (AMD EPYC).", "TASK bands of the undoped cell with carriers in a uniform background in VASP (48 atoms): 4,477 s on 32 vCPUs (AMD EPYC).", "LAK bands of the doped cell in VASP (48 atoms): 1,373 s on 32 vCPUs (AMD EPYC).", "LAK bands of the undoped cell in VASP (48 atoms): 686 s on 32 vCPUs (AMD EPYC).", "LAK bands of the undoped cell with carriers in a uniform background in VASP (48 atoms): 385 s on 32 vCPUs (Intel Xeon).", "HSE06 bands of the doped cell in VASP (48 atoms): 10,724 s on 32 vCPUs (AMD EPYC).", "HSE06 bands of the undoped cell in VASP (48 atoms): 7,617 s on 32 vCPUs (AMD EPYC).", "HSE06 bands of the undoped cell with carriers in a uniform background in VASP (48 atoms): 8,628 s on 32 vCPUs (AMD EPYC)."]}